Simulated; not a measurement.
{"property": "adsorption energy", "adsorbate": "H2", "adsorbate_name": "hydrogen", "adsorbate_formula": "H2", "surface": "bare monoclinic HfO₂(-111)", "series": ["Adsorption of light diatomic gases on bare monoclinic HfO₂(-111), changing the molecule", "Adsorption of H2 on bare oxides, changing the oxide", "Adsorption of H2 on monoclinic HfO₂(-111), changing how the surface is ended"], "definition": "The energy of the slab with one adsorbate, less those of the relaxed clean slab and the free adsorbate, so that a negative one means binding. It has no zero-point, thermal or spin–orbit term.", "method": "Plane-wave PAW DFT, with a dipole correction and Gaussian smearing of 0.01 eV, extrapolated to none. r²SCAN+rVV10 relaxed the slabs at a cutoff of 570 eV with the Γ point. rev-vdW-DF2, RPBE-D3, HSE06-D3 and ωB97M-V are self-consistent single points on those structures, at 510 eV (570 for ωB97M-V). D3 is the dftd3 library's, with zero damping for RPBE and Becke–Johnson damping for HSE06. The free adsorbate is in a box, at Γ. The DFT code's cutoffs are the middle of a smooth edge, and its single points have its search for lower electronic states. The slab's runs have no spin, and that with the adsorbate was tested for a magnetic state.", "slab": "The slab was cut from the bulk crystal, with 3 trilayers, of which the lowest is held. Its back is bare and relaxed. Its cell has 72 O and 36 Hf, and one adsorbate on one side, which is 0.76 per nm².", "search": "The learned potential PET-MAD with D3 proposed poses from 80 starts and 24 further moves. DFT took a few steps in 10 trials, and went on to relax 3. The search was for the whole molecule, and didn't look for its reactions, whose products may lie much lower. Starts were put in contact, so a barrier may lie between the gas and a structure here.", "known_errors": "Against 25 measured energies of small molecules on bare MgO, TiO₂ and ZnO, r²SCAN+rVV10 passed our check. It missed them by 0.12 eV on average (20% of their mean), always binding too strongly, and changes between like cases by 0.08 eV (23%). The other methods' errors in the energies were 9% in rev-vdW-DF2, 17% in RPBE-D3, 24% in HSE06-D3 and 19% in ωB97M-V. In 76 adsorptions of molecules on silicon and, less often, its oxide and nitride, mostly weak ones, the mean differences from our values corrected to CCSD(T) were 8% (0.05 eV) for r²SCAN+rVV10, 10% for rev-vdW-DF2, 12% for ωB97M-V, 15% for RPBE-D3 and 17% for HSE06-D3. In 70 random cases, two searches that were at least as thorough as this one differed by over 0.05 eV in five (by up to 1.2 eV, or about 50%), and in a sixth only one of them found a minimum with the molecule whole. So a lower structure is missed in a few per cent or more. In 25 cases, 1.3 to 2 times the area moved the energy by 0.02 eV on average (1%), and 0.19 at most. In 27 cases on nine crystalline faces, a slab half as thick again moved it by 0.01 eV on average (1%) and 0.08 at most, but on rutile TiO₂(110) the thickness moved it by up to 0.3 eV (12%).", "adsorption_energy_eV": {"r²SCAN+rVV10": -0.21, "rev-vdW-DF2": -0.15, "RPBE-D3": -0.12, "HSE06-D3": -0.21, "ωB97M-V": -0.21}, "agreement": "The 5 functionals agree on the sign. They span 0.09 eV, or 43% of r²SCAN+rVV10's value.", "in_r²SCAN+rVV10": {"geometry": {"about": "A bond here is a distance within 0.4 Å of the sum of two covalent radii, or 0.3 Å with H, and a partial one within about 0.7 Å.", "binding": "Its H is near enough to the surface's Hf for a long or partial bond.", "bonds_to_the_surface": {"adsorbate H to surface Hf (which had bonds to 6 O)": {"ang": [2.48], "bond_index_ICOBI": [0.07]}}, "height_of_its_lowest_H_over_the_outermost_O_ang": 1.22, "its_most_changed_bonds_free_and_adsorbed_ang": {"H–H": [[0.741, 0.752]]}, "largest_move_in_the_slab_but_for_H_ang": {"O": 0.03}, "shortest_distance_to_its_periodic_images_ang": 11.52}, "parts_of_the_energy_eV": {"straining_the_slab": 0.01, "straining_the_adsorbate": 0.0, "joining_the_two_in_those_shapes": -0.22}, "rVV10's_term_within_the_whole_eV": -0.06, "bader_charges_e": {"net_on_the_adsorbate's_atoms": 0.01, "at_its_closest_bonds_before_and_after": {"adsorbate H": [0.0, 0.03], "surface Hf (which had bonds to 6 O)": [2.69, 2.7]}}, "dipole_of_the_free_adsorbate_debye": 0.0, "shift_of_the_vacuum_level_on_adsorption_eV": -0.11, "vibrations": {"about": "Harmonic and unscaled. The slab is fixed. Modes against the surface are rough, and those under 100 cm⁻¹ aren't listed.", "free_per_cm": [4434], "adsorbed_per_cm": [4268, 787, 386, 259, 203, 197], "change_of_zero_point_energy_on_adsorption_eV": 0.1}, "other_relaxed_structures": [{"binding": "Its H is near enough to the surface's Hf for a long or partial bond.", "closest_bonds": ["adsorbate H to surface Hf (which had bonds to 6 O), 2.54 Å"], "energy_from_the_same_zero_eV": -0.16}], "structure": {"about": "In Å, from the slab's nearest atom, with z along the outward normal.", "cell_ang": [[11.87, 0.0, 0.0], [-4.945, 11.033, 0.0], [0.0, 0.0, 26.0]], "adsorbate": ["H 0.36 -0.17 2.45", "H 0.55 0.55 2.35"], "nearest_atoms_of_the_slab": ["Hf 0.00 0.00 0.00", "O -0.60 2.08 0.58", "O -1.20 -1.55 0.69", "O 2.02 0.57 -0.03", "O 1.24 -1.75 0.20", "O 2.12 3.05 1.14", "Hf -0.05 -3.43 0.23", "Hf 0.61 3.93 0.23", "Hf 3.15 -1.22 -0.31", "O -2.03 0.46 -0.79"]}}, "orbital_levels_from_the_vacuum_eV": {"about": "A thin slab's edges differ from a thick crystal's, and may be those of either face. An empty level within 1.2 eV of the vacuum is left out.", "r²SCAN+rVV10": {"clean_slab_over_the_whole_zone": {"highest_filled": -6.84, "lowest_empty": -2.36}, "free_adsorbate": {"highest_filled": -10.78}, "clean_slab_on_the_mesh": {"highest_filled": -6.86, "lowest_empty": -2.3}, "with_the_adsorbate_on_the_mesh": {"highest_filled": -6.75, "lowest_empty": -2.19, "shares_of_those_on_the_adsorbate": [0.0, 0.0]}}, "HSE06": {"clean_slab_over_the_whole_zone": {"highest_filled": -7.52, "lowest_empty": -1.91}, "free_adsorbate": {"highest_filled": -11.59}, "with_the_adsorbate_on_the_mesh": {"highest_filled": -7.43, "lowest_empty": -1.75, "shares_of_those_on_the_adsorbate": [0.0, 0.01]}}}, "runs_below": "They are those on the slab with its adsorbate, and any that ran out of memory. The references' had like inputs, and are left out with their warnings. The first steps were stopped after six on purpose, which the DFT code can call a failure.", "run_times": ["search for poses with the learned potential PET-MAD-S 1.6.0 and D3 (110 atoms): 900 s on 16 vCPUs (AMD EPYC).", "r²SCAN+rVV10 first steps from several poses in the DFT code, 3 runs (110 atoms): 392 to 535 s each on 8 vCPUs (AMD EPYC).", "r²SCAN+rVV10 relaxation (110 atoms): 84 s on 8 vCPUs (AMD EPYC).", "r²SCAN+rVV10 forces at displaced structures, for vibrations, in the DFT code (110 atoms): 759 s on 8 vCPUs (AMD EPYC).", "r²SCAN+rVV10 single point, 2 runs (110 atoms): 374 to 401 s each on 8 vCPUs (AMD EPYC, Intel Xeon).", "rev-vdW-DF2 and RPBE single points (110 atoms): 69 s on 8 vCPUs (AMD EPYC).", "HSE06 single point (110 atoms): 19 s on one H200.", "ωB97M-V single point (110 atoms): 31 s on one H200."]}